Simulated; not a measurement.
{"formula": "C18H10Br2N2O2S", "space_group": "C2/c", "property": "relaxed structure and formation energy", "method": {"name": "r²SCAN+rVV10", "program": "dft", "known_error": "On molecular and organic crystals with hydrogen in our tests, none with a Hubbard U, it put 14 formation energies 0.1 eV per atom below their measured enthalpies, and made volumes 5% too small, on average. Its competing phases and elements may have used any of our builds. Put on one zero, their energies agreed within 0.13 meV per atom in nine of ten, but about one magnetic run in fifty ended in another state."}, "notes": ["The hull is built from a list of measured and predicted phases of these elements, in the same method. Most of those were relaxed by a learned potential and then loosely by DFT, which in a few left the potential's cell as it was.", "The formation energy leaves out zero-point energy, which matters with so much hydrogen.", "The cohesive energy is relative to free atoms, and not to free molecules.", "An organic compound can lie far above the hull and still keep, since its bonds change only over high barriers.", "The groups are judged by their atoms' distances, and leave out bonds to metals.", "A label such as C1 counts that element's sites, in the structure's order.", "The formation energy is relative to graphite, H₂ molecules, O₂ molecules, N₂ molecules, orthorhombic S₈ and solid Br₂.", "Our list of phases has no other structure of this formula, so none was compared.", "In a crystal of molecules, the gap in r²SCAN+rVV10 was typically 35 to 45% narrower than by G₀W₀ in our tests."], "values": {"formation_energy_eV_per_atom": -0.018, "energy_above_hull_meV_per_atom": 338, "cohesive_energy_eV_per_atom": 5.26, "band_gap_eV": 2.49, "gap_is_direct": false, "least_direct_gap_eV": 2.51, "density_g_per_cm3": 2.03, "volume_Å3_per_atom": 11.19, "magnetic_order": "none", "covalent_groups_of_non_metals_per_formula_unit": {"C18H10Br2N2O2S": 1}, "dimensions_of_bonding": 0, "is_polar": false, "nearest_neighbours_Å": {"C–H": 1.08, "C–N": 1.31, "C–C": 1.37, "O–S": 1.44, "C–Br": 1.9}, "neighbours": {"C1": "1 H at 1.09 Å, 1 N at 1.31 Å and 1 C at 1.41 Å (N–C–C 123°)", "C2": "2 C at 1.37 and 1.42 Å (120° apart) and 1 S at 1.78 Å", "C3, C6, C7 and C9": "1 H at 1.08 Å and 2 C at 1.37 to 1.41 Å (C–C–C 119 to 121°)", "C4": "3 C (1 at 1.41, 1 at 1.42 and 1 at 1.43 Å)", "C5": "1 N at 1.36 Å and 2 C at 1.41 and 1.43 Å", "C8": "2 C at 1.37 and 1.41 Å (123° apart) and 1 Br at 1.90 Å", "H1, H2, H3, H4 and H5": "1 C at 1.08 to 1.09 Å", "O": "1 S at 1.44 Å", "N": "2 C at 1.31 and 1.36 Å (118° apart)", "S": "2 O at 1.44 Å (119° apart) and 2 C at 1.78 Å", "Br": "1 C at 1.90 Å"}, "lowest_mixture_of_other_formulas": [{"formula": "C", "share_of_atoms": 0.5}, {"formula": "NH4Br", "space_group": "P-43m", "share_of_atoms": 0.343, "formation_energy_eV_per_atom": -0.6, "structure_is_from": "the Materials Project"}, {"formula": "H2O", "space_group": "R-3", "share_of_atoms": 0.086, "formation_energy_eV_per_atom": -1.067, "structure_is_from": "the Materials Project"}, {"formula": "CO2", "space_group": "Pa-3", "share_of_atoms": 0.043, "formation_energy_eV_per_atom": -1.384, "structure_is_from": "the Materials Project"}, {"formula": "S", "share_of_atoms": 0.029}], "energy_above_that_mixture_meV_per_atom": 338}, "structure": {"cell": {"a": 22.028, "b": 4.904, "c": 17.46, "beta": 123.81}, "sites": [["C", "8f", 0.0146, 0.1995, 0.4411], ["C", "8f", 0.0255, 0.0719, 0.6933], ["C", "8f", 0.0287, -0.0016, 0.3953], ["C", "8f", 0.0956, 0.0531, 0.2372], ["C", "8f", 0.1021, 0.2615, 0.1846], ["C", "8f", 0.1575, 0.0107, 0.8255], ["C", "8f", 0.168, 0.4087, 0.2245], ["C", "8f", 0.221, 0.133, 0.3595], ["C", "8f", 0.2269, 0.3493, 0.3111], ["H", "8f", 0.0566, 0.2587, 0.5112], ["H", "8f", 0.082, 0.0964, 0.93], ["H", "8f", 0.1555, 0.1751, 0.8651], ["H", "8f", 0.1702, 0.4296, 0.6839], ["H", "8f", 0.2229, 0.0346, 0.6582], ["O", "8f", 0.0632, 0.4514, 0.8202], ["N", "8f", 0.0476, 0.3307, 0.0974], ["S", "4e", 0, 0.6983, 0.25], ["Br", "8f", 0.1943, 0.4619, 0.5245]], "relaxed_in": "r²SCAN+rVV10", "before_relaxation": {"source": "a measured one from the Crystallography Open Database", "space_group": "C2/c", "cell": {"a": 22.412, "b": 4.92, "c": 17.796, "beta": 124.53}, "sites": [["C", "8f", 0.0139, 0.2064, 0.4387], ["C", "8f", 0.0254, 0.0624, 0.6942], ["C", "8f", 0.0282, 0.0079, 0.3932], ["C", "8f", 0.0959, 0.0592, 0.2387], ["C", "8f", 0.1027, 0.262, 0.1863], ["C", "8f", 0.1576, 0.0056, 0.827], ["C", "8f", 0.1691, 0.4039, 0.2262], ["C", "8f", 0.2208, 0.132, 0.3603], ["C", "8f", 0.2273, 0.3446, 0.3119], ["H", "8f", 0.0514, 0.2503, 0.5], ["H", "8f", 0.0745, 0.0752, 0.9231], ["H", "8f", 0.1548, 0.143, 0.8624], ["H", "8f", 0.1732, 0.4566, 0.6925], ["H", "8f", 0.2288, 0.0562, 0.6614], ["O", "8f", 0.0625, 0.4391, 0.8196], ["N", "8f", 0.0483, 0.3326, 0.0992], ["S", "4e", 0, 0.7101, 0.25], ["Br", "8f", 0.195, 0.4627, 0.524]]}}, "measured": ["Measured at 98 K: a = 22.412 Å, b = 4.920 Å, c = 17.796 Å and β = 124.53° (Nguyen et al., ACS Catalysis, 2019; COD 4514717). The relaxed volume is 3.1% smaller. In the measured cell, the relaxed fractional coordinates put every atom but H within 0.07 Å of its measured place, and every H within 0.19 Å. A measured place of H is often rough, above all where it was found with X-rays, which hardly see H and put it too near the atom that it is bonded to."], "notes_on_the_results": {"notes": ["DFT reaches this structure both by itself and after a learned potential has taken the relaxation's first steps. No distortion of lower symmetry was looked for, except any that an order of spins or orbitals brings, so the crystal may be unstable against one.", "The strongest bonds, judged by their lengths, form separate C₁₈H₁₀O₂N₂SBr₂ groups, and the shortest contact between those is H–H at 2.42 Å. Between atoms other than H it is C–O at 3.11 Å.", "No moments survive from a start with parallel spins.", "The band gap is indirect, from the zone-boundary point k = (0.5, 0.5, −0.5) to the zone-boundary point k = (1, 0, 0). The least direct gap lies at a point near k = (1, 0.46, 0). Here k is in the reciprocal axes of the conventional cell."]}, "run_times": {"relaxation_and_ground_state": ["The learned potential PET-MAD, first guess at the structure, which DFT may not use (70 atoms): 26 s on 4 vCPUs (Intel Xeon).", "r²SCAN+rVV10 single point, 2 runs (70 atoms, 12 k-points, spin-polarised): 16 to 17 s each on 16 vCPUs (AMD EPYC).", "r²SCAN+rVV10 relaxation, 3 runs (70 atoms): from 16 s (54 k-points, 2 steps) to 58 s (12 k-points, 10 steps) on 16 vCPUs, summing to 1.8 min.", "r²SCAN+rVV10 single point with band energies, 3 runs (70 atoms, 12 k-points): from 17 s (bands at 38 k-points) to 30 s (bands at 47 k-points) on 16 vCPUs (AMD EPYC), summing to 71 s.", "Together these used 57 vCPU-minutes."]}}